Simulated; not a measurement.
{"material": "amorphous SiO₂/largely crystalline HfO₂ with an oxide layer of Tl, at 3.6×10¹⁴ cations/cm²", "family": "thinner and thicker dipole layers between amorphous silica and largely crystalline hafnia", "design": {"dopant": "Tl", "codopant": null, "share": 50, "cations": 4}, "added_cations_1e14_per_cm2": {"Tl": 3.63}, "method": "Learned potentials made this structure. NEP89 quenched the two films, and PET-MAD relaxed them, and then, with every mass set to 25 u, melted the middle of the stack at 5000 K, held it at 3200 K for 4.5 ps, cooled it to 1400 K in 9 ps and then to 100 K, and relaxed it. r²SCAN at 500 eV (PAW, Γ point, dipole correction) then relaxed it for up to 12 steps, towards 0.12 eV/Å. Atoms tagged 0 stayed where the potentials put them, and those tagged 2 moved as one body. The undoped stacks' and crystalline oxides' values were calculated beforehand in the DFT code, with the same PAW files. A threshold shift is the vacuum step of a blank, which is the same stack with a layer of HfO₂, less this stack's. The blank's layer has as many cations as this one. What HSE06 adds to the blank is taken from a blank with eight. No cell was tested for whether bonds still join the silica to the hafnia.", "check_against_measurements": "At this dose the method failed its check. With La, Al and Y, mean shifts from the blank were 0.165 V off, where predicting no shift gives 0.166, though the three came out in the measured order. From the stack with no layer, which wasn't the check's zero, they were 0.05 V off. The measured values were interpolated or scaled from other doses, and the other elements and quantities are unchecked at this one. No measured shift was compared for Tl.", "limits": "There is no silicon channel, gate metal or fixed charge, and the layer was put at the interface by hand. The potentials have no explicit long-range electrostatics. PET-MAD's energies favour large dipoles more than r²SCAN's do, so it probably exaggerates differences between layers. The slab's free faces can set its gap. The melt's height is fixed by an assumed volume for each oxide, which the added thickness mostly repeats.", "note": "This is one small glass. Its step scatters from glass to glass by 0.6 to 1.2 V, depending on the layer, so only the mean of many is a prediction. A state's shares are as the DFT code divides it among the atoms, and another division would give other shares.", "zero_of_the_shifts": "The blank only adds HfO₂ to HfO₂, which should shift nothing, yet its vacuum step lies 0.21 ± 0.05 V from that of the stack with no layer, for an unknown cause. So the zero of these shifts is unsure by about that much, and those from the blank were mostly more negative than the measured ones.", "threshold_shift_of_all_cells_V": {"mean": -0.675, "standard_error": 0.078, "cells": 127, "mean_from_the_stack_with_no_layer": -0.463}, "r2SCAN": {"vacuum_step_hafnia_less_silica_eV": -1.026, "slab_gap_eV": 3.786, "highest_filled_state_shares": {"O": 0.53, "Si": 0.03, "Hf": 0.0, "Tl": 0.43}, "lowest_empty_state_shares": {"O": 0.42, "Si": 0.0, "Hf": 0.53, "Tl": 0.04}, "threshold_shift_V": -0.287, "largest_force_left_eV_per_angstrom": 0.069, "dopants": {"Tl": {"effective_coordination_number": 3.15, "oxygen_bond_angstrom": 2.56, "share_of_its_oxygens_on_Si": 0.69, "share_of_its_oxygens_on_Hf": 0.38}}, "Si_O_Si_bridges": 44, "oxygens_on_one_Si": 8, "O_O_bonds": 0}, "structure_from_the_learned_potentials": {"cell_angstrom": [10.5, 10.5, 28.0], "elements": "O Si O Si O O O Si Si Si Si O O O O O O O Si O O O O O O O O Si Si O O O Si Si Si Si O O O O O Si O Si Si O O Si O O O Si Si Si O O Si O O O O O O O O O O Si Si O O Si O O O O Hf O Hf O Hf O O O O O O O Hf O O O O Hf O Hf Hf Hf Hf Hf O O O O O O O O Hf Hf O O O O O O O O Hf Hf O O Hf O Hf O O Hf O Hf O Hf O O Hf O Hf O Hf Hf O Hf O O O Tl Tl Tl O Tl", "tags": "111000110111011110001100110111010010110011110001111000000001000001000001122112111111121221121221221122221211112111222112122222222112112122121122111111", "positions_angstrom": [[8.276, 7.17, 12.143], [4.149, 3.077, 13.057], [6.74, 2.442, 10.112], [8.991, 2.382, 6.463], [5.299, 9.043, 7.362], [9.316, 6.219, 5.377], [4.949, 5.32, 16.51], [9.578, 1.574, 11.298], [4.609, 7.704, 7.945], [1.883, 3.033, 11.04], [6.696, 2.009, 11.704], [1.773, 9.939, 10.098], [9.418, 9.768, 7.724], [0.317, 2.668, 11.33], [6.862, 5.603, 9.651], [2.794, 3.599, 12.264], [4.233, 5.18, 9.786], [3.86, 3.095, 8.25], [1.38, 1.75, 6.822], [6.755, 5.609, 5.369], [5.603, 3.076, 12.338], [4.89, 7.596, 9.551], [10.026, 8.776, 5.376], [5.055, 3.831, 6.11], [7.869, 4.874, 12.374], [8.982, 1.153, 9.845], [8.08, 2.36, 7.816], [5.462, 6.171, 10.193], [9.182, 5.771, 11.782], [1.035, 8.562, 12.336], [10.437, 7.407, 7.574], [8.33, 2.143, 12.183], [5.292, 5.45, 6.043], [2.692, 6.386, 6.394], [2.538, 0.692, 9.467], [8.342, 5.941, 9.002], [5.664, 6.399, 11.816], [9.406, 5.546, 10.153], [0.071, 2.704, 6.735], [8.96, 0.892, 5.758], [1.929, 4.084, 9.806], [3.668, 4.801, 15.598], [10.481, 5.522, 12.637], [0.588, 9.432, 11.107], [9.948, 10.167, 6.226], [8.339, 5.241, 7.562], [8.464, 3.611, 5.544], [7.582, 1.524, 9.089], [10.284, 0.202, 11.81], [1.273, 2.54, 15.175], [3.835, 1.58, 13.597], [4.161, 2.634, 6.728], [5.199, 0.071, 7.877], [8.218, 5.172, 5.943], [0.951, 0.298, 6.223], [2.693, 2.35, 6.056], [10.4, 7.28, 5.943], [2.547, 5.174, 7.487], [3.906, 0.121, 8.855], [10.167, 8.627, 10.04], [8.208, 7.57, 8.843], [5.4, 6.366, 7.41], [3.919, 6.022, 5.359], [6.625, 0.3, 8.584], [1.715, 1.569, 8.385], [2.758, 1.699, 10.703], [4.995, 1.237, 6.751], [9.597, 8.398, 8.574], [3.162, 4.442, 8.814], [3.12, 7.67, 7.288], [1.366, 6.71, 5.542], [7.02, 6.243, 12.749], [2.842, 2.666, 18.808], [1.806, 9.723, 22.636], [1.807, 6.226, 22.641], [0.352, 4.47, 17.093], [4.237, 4.398, 18.514], [1.804, 2.723, 22.637], [6.481, 9.636, 17.406], [0.123, 8.018, 16.906], [4.146, 1.065, 18.469], [2.6, 7.983, 17.044], [2.77, 5.983, 18.534], [5.321, 6.201, 18.992], [5.495, 0.73, 16.955], [4.211, 4.476, 20.627], [7.859, 8.048, 16.947], [9.461, 4.481, 20.626], [2.957, 7.974, 22.212], [5.424, 9.604, 19.036], [0.162, 9.62, 18.948], [9.464, 7.973, 20.628], [7.95, 5.411, 17.364], [2.954, 0.974, 22.209], [6.732, 0.976, 20.824], [1.367, 6.352, 17.149], [0.371, 9.724, 21.107], [5.622, 6.225, 21.111], [3.993, 7.849, 18.501], [9.332, 8.131, 18.42], [9.458, 0.98, 20.624], [1.486, 4.476, 20.822], [9.497, 9.728, 22.575], [9.495, 2.728, 22.577], [10.336, 6.322, 18.876], [9.499, 6.225, 22.583], [8.158, 10.001, 18.458], [0.223, 0.979, 17.151], [1.498, 9.702, 17.238], [9.279, 4.392, 18.435], [6.736, 4.477, 20.821], [3.222, 3.705, 16.713], [0.166, 2.767, 19.024], [2.404, 5.794, 15.463], [4.207, 0.975, 20.627], [7.058, 6.225, 22.64], [4.248, 9.726, 22.585], [2.794, 0.99, 16.797], [2.393, 1.043, 14.854], [8.203, 0.976, 22.209], [2.978, 9.802, 18.668], [4.248, 6.223, 22.58], [8.207, 7.974, 22.211], [1.491, 7.975, 20.821], [2.954, 4.473, 22.211], [7.055, 2.727, 22.638], [6.738, 7.974, 20.823], [5.618, 2.726, 21.111], [7.057, 9.724, 22.637], [9.34, 1.134, 18.564], [1.504, 9.853, 15.171], [5.619, 9.724, 21.112], [8.287, 2.687, 18.09], [5.377, 2.778, 18.977], [0.368, 2.726, 21.108], [6.306, 0.503, 11.933], [8.205, 4.476, 22.21], [1.482, 0.975, 20.82], [1.446, 2.694, 17.311], [0.37, 6.226, 21.111], [4.249, 4.191, 14.239], [6.638, 6.488, 16.359], [4.213, 7.981, 20.63], [4.245, 2.725, 22.579], [6.756, 6.46, 14.34], [4.559, 9.64, 12.204], [9.62, 3.844, 14.383], [9.771, 8.881, 14.057], [5.314, 8.037, 16.901], [2.282, 6.508, 12.58]]}, "structure_after_r2SCAN": {"cell_angstrom": [10.5, 10.5, 28.0], "elements": "O Si O Si O O O Si Si Si Si O O O O O O O Si O O O O O O O O Si Si O O O Si Si Si Si O O O O O Si O Si Si O O Si O O O Si Si Si O O Si O O O O O O O O O O Si Si O O Si O O O O Hf O Hf O Hf O O O O O O O Hf O O O O Hf O Hf Hf Hf Hf Hf O O O O O O O O Hf Hf O O O O O O O O Hf Hf O O Hf O Hf O O Hf O Hf O Hf O O Hf O Hf O Hf Hf O Hf O O O Tl Tl Tl O Tl", "tags": "111000110111011110001100110111010010110011110001111000000001000001000001122112111111121221121221221122221211112111222112122222222112112122121122111111", "positions_angstrom": [[8.25, 7.112, 12.143], [4.133, 2.977, 13.033], [6.762, 2.416, 10.126], [8.991, 2.382, 6.463], [5.299, 9.043, 7.362], [9.316, 6.219, 5.377], [4.848, 5.214, 16.472], [9.597, 1.539, 11.289], [4.609, 7.704, 7.945], [1.885, 3.019, 11.023], [6.718, 1.947, 11.705], [1.785, 9.918, 10.094], [9.418, 9.768, 7.724], [0.324, 2.642, 11.314], [6.855, 5.602, 9.633], [2.801, 3.568, 12.246], [4.227, 5.178, 9.781], [3.86, 3.095, 8.25], [1.38, 1.75, 6.822], [6.755, 5.609, 5.369], [5.598, 2.976, 12.342], [4.891, 7.594, 9.552], [10.026, 8.776, 5.376], [5.055, 3.831, 6.11], [7.855, 4.81, 12.334], [8.996, 1.127, 9.836], [8.08, 2.36, 7.816], [5.457, 6.162, 10.181], [9.165, 5.728, 11.778], [1.041, 8.505, 12.311], [10.437, 7.407, 7.574], [8.349, 2.088, 12.186], [5.292, 5.45, 6.043], [2.692, 6.386, 6.394], [2.532, 0.678, 9.457], [8.342, 5.941, 9.002], [5.646, 6.352, 11.808], [9.403, 5.532, 10.149], [0.071, 2.704, 6.735], [8.96, 0.892, 5.758], [1.921, 4.074, 9.794], [3.59, 4.685, 15.546], [10.46, 5.486, 12.64], [0.605, 9.402, 11.1], [9.948, 10.167, 6.226], [8.339, 5.241, 7.562], [8.464, 3.611, 5.544], [7.596, 1.51, 9.085], [10.312, 0.175, 11.807], [1.185, 2.396, 15.079], [3.777, 1.477, 13.53], [4.161, 2.634, 6.728], [5.199, 0.071, 7.877], [8.218, 5.172, 5.943], [0.951, 0.298, 6.223], [2.693, 2.35, 6.056], [10.4, 7.28, 5.943], [2.547, 5.174, 7.487], [3.906, 0.121, 8.855], [10.17, 8.621, 10.034], [8.208, 7.57, 8.843], [5.4, 6.366, 7.41], [3.919, 6.022, 5.359], [6.625, 0.3, 8.584], [1.715, 1.569, 8.385], [2.764, 1.69, 10.683], [4.995, 1.237, 6.751], [9.597, 8.398, 8.574], [3.162, 4.442, 8.814], [3.12, 7.67, 7.288], [1.366, 6.71, 5.542], [7.0, 6.169, 12.73], [2.734, 2.532, 18.725], [1.697, 9.596, 22.551], [1.698, 6.098, 22.555], [0.259, 4.346, 16.996], [4.14, 4.27, 18.436], [1.696, 2.595, 22.551], [6.391, 9.525, 17.306], [0.026, 7.884, 16.816], [4.052, 0.944, 18.375], [2.51, 7.853, 16.971], [2.682, 5.854, 18.456], [5.242, 6.081, 18.907], [5.386, 0.601, 16.858], [4.102, 4.348, 20.542], [7.767, 7.924, 16.872], [9.352, 4.354, 20.54], [2.848, 7.846, 22.127], [5.345, 9.476, 18.943], [0.068, 9.487, 18.862], [9.356, 7.846, 20.542], [7.866, 5.318, 17.353], [2.844, 0.846, 22.124], [6.623, 0.848, 20.738], [1.279, 6.226, 17.083], [0.262, 9.596, 21.022], [5.513, 6.098, 21.026], [3.912, 7.725, 18.412], [9.24, 8.005, 18.331], [9.349, 0.852, 20.539], [1.377, 4.348, 20.737], [9.388, 9.6, 22.49], [9.386, 2.6, 22.491], [10.276, 6.196, 18.8], [9.39, 6.098, 22.497], [8.072, 9.881, 18.363], [0.132, 0.848, 17.072], [1.41, 9.573, 17.163], [9.203, 4.268, 18.364], [6.627, 4.349, 20.736], [3.126, 3.577, 16.634], [0.073, 2.64, 18.939], [2.329, 5.67, 15.385], [4.098, 0.847, 20.541], [6.949, 6.097, 22.554], [4.139, 9.599, 22.499], [2.701, 0.872, 16.711], [2.318, 0.914, 14.772], [8.094, 0.848, 22.123], [2.889, 9.679, 18.58], [4.139, 6.095, 22.495], [8.098, 7.847, 22.126], [1.382, 7.847, 20.735], [2.845, 4.345, 22.125], [6.946, 2.6, 22.552], [6.629, 7.846, 20.737], [5.509, 2.599, 21.025], [6.948, 9.596, 22.552], [9.24, 1.013, 18.474], [1.412, 9.736, 15.09], [5.51, 9.596, 21.026], [8.21, 2.572, 17.984], [5.274, 2.65, 18.89], [0.259, 2.598, 21.022], [6.358, 0.429, 11.906], [8.096, 4.348, 22.125], [1.373, 0.847, 20.735], [1.347, 2.566, 17.222], [0.261, 6.099, 21.026], [4.248, 4.068, 14.226], [6.553, 6.368, 16.329], [4.104, 7.853, 20.544], [4.136, 2.597, 22.494], [6.716, 6.348, 14.317], [4.601, 9.565, 12.125], [9.561, 3.733, 14.33], [9.741, 8.811, 14.011], [5.226, 7.916, 16.821], [2.282, 6.441, 12.615]]}, "run_times": ["melt and quench of 2 cells with the learned potential PET-MAD, 64 runs (150 atoms): 1,851 to 4,333 s each on 4 vCPUs (AMD EPYC, Intel Xeon).", "r²SCAN relaxation, 127 runs (150 atoms): 107 to 1,980 s each on 16 vCPUs (AMD EPYC, Intel Xeon).", "HSE06 single point, 4 runs (150 atoms): 478 to 861 s each on 16 vCPUs (AMD EPYC, Intel Xeon)."]}